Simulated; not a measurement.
{"material": "amorphous B₀.₆Tm₀.₄O₁.₅ on 4H-SiC", "family": "amorphous insulators on GaN and silicon carbide", "design": {"channel": "4H-SiC", "host": "B", "guest": "Tm", "share": 0.4, "nitrogen": 0}, "what": "band alignment of amorphous B₀.₆Tm₀.₄O₁.₅ on 4H-SiC(0001)", "method": "The line-up is the mean of 10 stacks in r²SCAN, and the insulator's edges are the median of 6 vibrating cells in dielectric-dependent PBE0. All were quenched with the learned potential PET-MAD. The channel's edges are HSE06's, with spin–orbit coupling. The code is our DFT code, but for the channel's lattice and spin–orbit shift and the permittivity, which are VASP's. The interfaces are abrupt, with no interlayer. A stack has a gap if r²SCAN gives it over 0.3 eV at its one k-point. The others are averaged in, and the barriers are unsound if they are the majority. The optical permittivity is from r²SCAN in VASP.", "check_against_measurements": {"summary": "Barriers for holes were compared with 18 photoemission values from three groups, mostly of simple oxides on GaN. A change of insulator within one group's values was 0.63 eV off, against 1.03 eV for predicting no change, but among the metal oxides alone it was hardly better than predicting no change. Barriers for electrons failed the same check (1.6 eV off, no better than no change), and oxynitrides, the interface's own dipole and the other properties are unchecked.", "properties": {"barrier for holes": {"bar": "missed, with an error in a change of 0.63 eV, where 0.5 was allowed and predicting no change gives 1.03", "least_change_taken_as_resolved": "0.65 eV"}}, "failed": {"barrier for electrons": "an error in a change of 1.63 eV, against a bar of 0.50 and 1.60 for predicting no change"}}, "known_limit": "Against 12 measured cases on GaN and SiC, ten of this method's conduction edges were within about 0.8 eV, as often high as low. MgO's was about 3 eV too low, and that of an oxide of Al and Ti 1.5 eV too high. So a change in the barrier for electrons between insulators was no better than predicting none. Where our DFT code holds a lanthanide's 4f shell in the core, it uses pslibrary's PAW files with an added f projector. That projector was set by agreement with VASP, so a repeat in VASP isn't wholly independent.", "caveats": ["The learned potential treated Tm as Lu. DFT has Tm with its 4f shell in the core, so the edges leave out any 4f levels.", "By our own rule, a cell is partly crystallised if its cations' strongest Bragg peak is over half a perfect crystal's. Glassy ones have 0.15 to 0.4 of it, and some lie between.", "The hybrid's gaps of these glasses can miss those of real films by about 2 eV either way. Silica's is 9.9 eV against a measured 8.9 (Afanas'ev and Stesmans, 2000), and MgO's barriers on GaN are 2.3 eV for holes and 0.1 for electrons, against a measured 1.2 and 2.8 (Supardan and colleagues, 2019)."], "percent_of_stacks_with_a_gap": 100.0, "channel_gap_ev": 3.137, "values": {"electron_barrier_ev": 1.616, "hole_barrier_ev": 2.876, "insulator_gap_ev": 7.629, "density_g_cm3": 5.327, "optical_permittivity": 2.838}, "standard_errors_of_sampling": {"electron_barrier_ev": 0.142, "hole_barrier_ev": 0.162, "insulator_gap_ev": 0.075, "density_g_cm3": 0.072, "optical_permittivity": 0.028}, "partly_crystallised_but_counted_with_the_rest": {"stacks": "0 of 10", "cells_of_the_glass": "0 of 6"}, "definitions": "The barrier for holes is the channel's valence edge less the insulator's, and that for electrons is the insulator's conduction edge less the channel's. By our own rule, the glass's valence edge passes over one filled level for every 20 anions, which in oxides usually puts it 0.2 to 0.7 eV under the highest, and with nitrogen can put it further. Its conduction edge passes over up to as many empty levels that are spread over fewer than ten atoms.", "run_times": ["r²SCAN and HSE06 on the channel's crystal in our DFT code (8 atoms): 8 s on 16 vCPUs (Intel Xeon).", "melt, quench and vibrations of the glass with PET-MAD, 6 runs (120 atoms): 2,386 to 2,698 s each on 4 vCPUs (AMD EPYC).", "r²SCAN relaxation of the glass in our DFT code, 6 runs (120 atoms): 343 to 476 s each on 16 vCPUs (AMD EPYC, Intel Xeon).", "levels of the glass in our DFT code, once with HSE06 and twice with dielectric-dependent PBE0, 6 runs (120 atoms): 217 to 1,059 s each on 16 vCPUs (AMD EPYC, Intel Xeon).", "melt and quench of the insulator on the channel with PET-MAD, 10 runs (285 atoms): 696 to 2,071 s each on 16 vCPUs (AMD EPYC, Intel Xeon).", "r²SCAN relaxation of the stack in our DFT code, 10 runs (381 atoms): 210 to 502 s each on 16 vCPUs (AMD EPYC, Intel Xeon)."]}